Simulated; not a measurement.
{"formula": "Cs5Au2OI", "space_group": "Immm", "property": "spin–orbit splittings at the band edges", "method": {"name": "r²SCAN with spin–orbit coupling", "program": "dft", "known_error": "In our tests on 11 semiconductors with no atom heavier than tellurium, r²SCAN's split-off energies were typically 5% under the measured ones (in Carrier and Wei, arXiv:cond-mat/0403409), while its gaps are usually too narrow, and its spin splittings have had only one test against measurement (Sakano et al., arXiv:1205.3005)."}, "notes": ["The bands, and so the gap, were made self-consistent with spin–orbit coupling, with no atom moved.", "The crystal has an inversion, which with time reversal keeps every level twofold, so no band's spins are split.", "Coordinates of k are in the reciprocal axes of the conventional cell.", "The remaining notes are on the crystal's structure and ground state.", "In our tests on compounds of Rh, Ir, Pd, Pt or Au with oxygen or a halogen, the gap in r²SCAN+rVV10 was typically 30 to 50% narrower than HSE06's, which may itself be too wide."], "structure": {"cell": {"a": 5.67, "b": 8.117, "c": 16.942}, "sites": [["Cs", "2a", 0, 0, 0], ["Cs", "8l", 0, 0.2607, 0.3779], ["Au", "4i", 0, 0, 0.206], ["O", "2b", 0, 0.5, 0.5], ["I", "2d", 0.5, 0, 0.5]], "relaxed_in": "r²SCAN+rVV10", "starting_structure": "a calculated one from the Alexandria database"}, "values": {"r²SCAN_gap_without_the_coupling_eV": 1.2, "r²SCAN_gap_with_the_coupling_eV": 1.15, "valence_top_at": "near k = (0, 0.33, 0)", "conduction_bottom_at": "Γ", "valence_spin_splitting_meV": 0, "valence_spin_splitting_coefficient_α_eV_Å": 0, "conduction_spin_splitting_meV": 0, "conduction_spin_splitting_coefficient_α_eV_Å": 0}, "ground_state": {"method": "r²SCAN+rVV10", "program": "dft", "energy_above_hull_meV_per_atom": 73, "magnetic_order": "none"}, "notes_on_the_results": {"notes": ["Without the coupling, neither edge is a threefold level that lies clear of the other bands, so no split-off energy is given."]}, "run_times": {"this_property": ["r²SCAN single point, 2 runs (9 atoms): 11 s (24 k-points) and 11 s (120 k-points) on 4 vCPUs (Intel Xeon).", "r²SCAN single point with band energies, 3 runs (9 atoms, 24 k-points): from 7 s (bands at 10 k-points) to 16 s (bands at 59 k-points) on 4 vCPUs (Intel Xeon), summing to 36 s.", "r²SCAN+SOC single point with band energies (9 atoms, 24 k-points, with a search for the band edges over many further k-points): 26 s on 16 vCPUs (Intel Xeon).", "Together these used 11 vCPU-minutes."]}}